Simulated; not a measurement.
{"formula": "TaNb2Sn", "space_group": "P4_2/mmc", "property": "electron–phonon coupling and superconductivity", "method": {"name": "Harmonic phonons and their coupling to the electrons by linear response in PBEsol, with spin–orbit coupling, and then the isotropic Eliashberg equations, with an assumed μ* of 0.13, the conventional value (arXiv:cond-mat/9604124), which we take at the phonons' root mean square energy", "program": "dft", "known_error": "In our tests on 11 heavy superconductors it gave 0.4 to 3.4 times the measured transition temperatures, and typically 0.8 times."}, "notes": ["The mesh of phonons stands for a supercell 16 Å wide. The electrons' smearing of 0.4 eV, with which the phonons were calculated, can hide a weak charge-density wave. For the sums over the Fermi surface, the phonons and their coupling were interpolated onto a much denser mesh.", "Our own script gets the gap at 0 K, which is Δ and not 2Δ, from the isotropic transition by Mitrović's fit, the coherence length from that gap, and the penetration depth from λ and the plasma energy, as means over directions for a crystal without defects.", "It's in PBEsol since we don't run r²SCAN's linear response with spin–orbit coupling."], "caution": "Some of these results are doubtful; see the notes after them.", "values": {"electron_phonon_coupling_lambda": 1.36, "lambda_by_the_element_that_moves": {"Ta": 0.46, "Nb": 0.61, "Sn": 0.29}, "three_lowest_branches_share_of_lambda_percent": 31, "most_strongly_coupled_share_of_the_zone_that_gives_half_of_lambda_percent": 37, "superconducting_temperature_K": 14, "superconducting_temperature_at_other_mu_star_K": {"0.10": 16, "0.16": 12}, "superconducting_temperature_anisotropic_K": 14, "superconducting_temperature_by_mcmillans_formula_K": 13, "superconducting_temperature_by_allen_and_dynes_formula_K": 15, "superconducting_gap_meV": 2.5, "gap_spread_percent": 40, "london_penetration_depth_nm": 94, "coherence_length_nm": 8.4, "sommerfeld_coefficient_with_phonon_enhancement_mJ_per_K2_per_mol_of_formula_units": 27, "states_of_both_spins_at_fermi_level_per_eV_per_atom": 1.24, "plasma_energy_eV": 3.2, "root_mean_square_fermi_speed_1e6_m_per_s": 0.24, "coupling_weighted_logarithmic_mean_phonon_energy_meV": 12, "coupling_weighted_root_mean_square_phonon_energy_meV": 16, "lambda_times_mean_square_phonon_energy_meV2": 330, "phonon_energy_below_which_half_of_lambda_lies_meV": 13, "highest_phonon_energy_meV": 28}, "measured": ["Measured on Nb2SnTa (Pm-3n): superconducting temperature 16.4 K."], "structure": {"cell": {"a": 5.257, "c": 5.386}, "sites": [["Ta", "2e", 0, 0, 0.25], ["Nb", "4k", 0.2416, 0.5, 0.5], ["Sn", "2c", 0, 0.5, 0]], "relaxed_in": "r²SCAN", "starting_structure": "a calculated one from the Open Quantum Materials Database"}, "ground_state": {"method": "r²SCAN", "program": "dft", "energy_above_hull_meV_per_atom": 0, "magnetic_order": "none"}, "notes_on_the_results": {"notes": ["The values aren't for the structure given, but for the one to which it relaxes again in PBEsol without spin–orbit coupling, where its volume is 2.3% smaller.", "The density of states is averaged over much less than 0.1 eV, and a mean over that range differs from it.", "The anisotropic transition temperature is from equations that let the gap vary over the Fermi surface, and follow the density of states away from the Fermi level. At a quarter of that temperature, the middle 90% of the states at the Fermi level have gaps of 2.03 to 3.03 meV, a spread of 40% of their mean.", "With an eighth of the points on the mesh for the Fermi surface, λ comes out 18% lower, and the transition 3.9 K lower. That is usually mostly the coarser mesh's own error, and no error bar. The full mesh's density of states is within 3% of the converged one. The phonons' own mesh wasn't refined. The phonons were calculated directly at none of the wavevectors that would double the primitive cell, so an instability there could be missed.", "Its λ is over 1.3, and one so large is often overstated. In our test, three compounds with one got about two to three times the λ that measurements give. Spin fluctuations are left out, and if they are strong here they would lower the transition, or remove it."]}, "run_times": {"this_property": ["PBEsol single point, 2 runs (8 atoms): 3 s (54 k-points) and 14 s (588 k-points) on 4 vCPUs.", "PBEsol relaxation (8 atoms, 250 k-points, 5 steps): 13 s on 16 vCPUs (Intel Xeon).", "PBEsol+SOC DFPT electron–phonon coupling with its ground state, Boltzmann resistivity and Eliashberg equations (8 atoms, 6×6×6 k-mesh, 3×3×3 q-mesh, 16×16×16 fine k- and q-mesh): 19 h on 60 vCPUs (AMD EPYC).", "Together these used 1139 vCPU-hours."]}}